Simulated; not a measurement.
{"formula": "CdZn4Se5", "space_group": "R3m", "property": "point defect", "of": {"defect": "F on Se's site", "site": ["Se", "3a", 0, 0, 0.6445]}, "method": {"name": "HSE06 supercell at one k-point, with the atoms held where r²SCAN left them after a search in PBEsol, and corrected for its size", "program": "VASP 6.6.1, with our DFT code for the band gap and the permittivities, and pydefect 0.10.1 for the correction"}, "notes": ["Only the nearest neighbours are listed, so longer bonds may be left out.", "The remaining notes are on the crystal's structure and ground state.", "The gap in r²SCAN is typically 20 to 30% too narrow, by our tests."], "caution": "Some of these results are doubtful; see the notes after them.", "values": {"host_band_gap_eV": 1.91, "stable_charges": null, "transition_levels": [{"charges": "+1/-1", "above_valence_band_eV": null, "below_conduction_band_eV": null}]}, "structure": {"cell": {"a": 4.061, "c": 50.14}, "sites": [["Cd", "3a", 0, 0, 0], ["Zn", "3a", 0, 0, 0.1979], ["Zn", "3a", 0, 0, 0.4018], ["Zn", "3a", 0, 0, 0.5958], ["Zn", "3a", 0, 0, 0.7998], ["Se", "3a", 0, 0, 0.0526], ["Se", "3a", 0, 0, 0.2468], ["Se", "3a", 0, 0, 0.4507], ["Se", "3a", 0, 0, 0.6445], ["Se", "3a", 0, 0, 0.8487]], "relaxed_in": "r²SCAN", "starting_structure": "a calculated one from the Alexandria database"}, "ground_state": {"method": "r²SCAN", "program": "our DFT code", "energy_above_hull_meV_per_atom": 17, "magnetic_order": "none"}, "notes_on_the_results": {"notes": ["Charges from +1 to −3 were calculated, in a supercell of 70 atoms whose images lie 10.7 Å apart. There, at one mean-value k-point, away from Γ, VASP relaxed 20 defect structures with PBEsol, and then, with r²SCAN, the best at each charge that the defect held. A relaxation stops, often at its first step in the second functional, once it is predicted to gain under 4 meV more in the first or 8 meV in the second, and that gain is counted. One that runs out of steps may have up to 50 meV left. The size correction (after Kumagai and Oba) uses a static permittivity of 9.6 to 9.8 by axis. Of three sites it is on the one that is lowest at a charge of +1, by 0.39 and 0.90 eV in PBEsol. Its other charges were started only there, and on another site its levels may differ. Of the five sites that Se has, only three were calculated.", "VASP then ran HSE06 on two of the defect's structures and on the perfect cell, with the atoms held. Those are the states that were stable in r²SCAN or might become so, and the hybrid hasn't tested any other charge. The valence-band top is the perfect cell's highest level, moved by r²SCAN's step from its k-point to the true top, and the gap of 1.9 eV is HSE06's by our DFT code.", "As the Fermi level rises through the gap, the defect's charge seems to go from +1 to −1. (+1/−1) isn't settled: at a charge of 0, the search for a trapped electron found only one that has at most a quarter of its orbital on any one atom, and whose depth this method can't give. Whatever that state's energy, the charges +1 and −1 cross 1.32 eV above the valence-band top and 0.59 eV below the conduction-band bottom, so the donor level is at least that deep. The charge of −1 may not be stable at all, since the state at a charge of 0 may lie lower.", "Counting from the valence-band top, the study from r²SCAN's energies, in the same gap, has (+1/−1) unsettled at 1.14 eV.", "At a charge of +1, it has 1 Zn at 2.42 Å and 3 Cd at 2.45 Å, where Se had 1 Zn at 2.44 Å and 3 Cd at 2.59 Å. At a charge of −1, it has 1 Zn at 1.90 Å and 3 Cd at 2.56 to 2.60 Å, where Se had 1 Zn at 2.44 Å and 3 Cd at 2.59 Å, and lies 0.9 Å off the site.", "The remaining notes are on the crystal's structure and ground state.", "Another structure of this formula, one from the Materials Project in space group I-4m2, lies 8 meV per atom below the crystal."], "on_the_method": {"known_error": "Twenty donors' levels were 0.13 eV from measured ones on average, but the eight deeper than 0.1 eV were 0.3 off and the worst 1.2."}}, "run_times": {"this_property": ["Our DFT code, r²SCAN single point (10 atoms, 49 k-points): 9 s on 4 vCPUs (AMD EPYC).", "Our DFT code, HSE06 single point (10 atoms, 100 k-points): 84 s on 16 vCPUs (AMD EPYC).", "Our DFT code, r²SCAN single point with band energies (10 atoms, 100 k-points, bands at 4 k-points): 11 s on 4 vCPUs (AMD EPYC).", "Our DFT code, r²SCAN DFPT Γ-point phonons, permittivity and Born charges with their ground state (10 atoms, 121 k-points, further k-points of its own for the field's response): 79 s on 16 vCPUs (AMD EPYC).", "pydefect, finite-size charge corrections, 25 runs: 2 to 4 s each on 4 vCPUs, summing to 68 s.", "Its runs, timed or not, include those on the perfect crystal, and the semilocal search for the defect's structures."]}}